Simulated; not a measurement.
{"formula": "YSbS3", "space_group": "P2_1/m", "property": "point defect", "of": {"defect": "interstitial H"}, "method": {"name": "DD-RSH-CAM supercell at one k-point, with the atoms held where r²SCAN+rVV10 left them after a search in PBEsol, and corrected for its size", "program": "VASP 6.6.1, with our DFT code for the band gap and the permittivities, our DFT code for the step to the valence-band top, and pydefect 0.10.1 for the correction", "known_error": "Hydrogen's levels were 0.13 eV from measured ones on average in eight semiconductors. Any check of this hybrid's levels against measurement, here or in the notes, used r²SCAN's step from the supercell's highest filled level to the valence-band top. None was repeated with the hybrid's own step, which is used here. That step is calculated in our DFT code, and is taken to be the same in VASP."}, "notes": ["Charges from +1 to −1 were calculated, in a supercell of 50 atoms whose images lie 11.0 Å apart. There, at one mean-value k-point, away from Γ, VASP relaxed eleven defect structures with PBEsol, and then, with r²SCAN+rVV10, the best at each charge that the defect held. A relaxation stops, often at its first step in the second functional, once it is predicted to gain under 4 meV more in the first or 8 meV in the second, and that gain is counted. One that runs out of steps may have up to 50 meV left. The size correction (after Kumagai and Oba) uses a static permittivity of 14 to 41 by axis.", "Only its likeliest places were calculated, so a lower one may have been missed. Only the nearest neighbours are listed, so longer bonds may be left out.", "The remaining notes are on the crystal's structure and ground state.", "Without spin–orbit coupling, a narrow gap in r²SCAN+rVV10 of a compound of Sb, Te, Hg or Tl can be too wide as well as too narrow."], "caution": "The crystal's structure or ground state is in some doubt; see the notes after the results.", "values": {"host_band_gap_eV": 1.46, "stable_charges": [1, -1], "transition_levels": [{"charges": "+1/-1", "above_valence_band_eV": 1.15, "below_conduction_band_eV": 0.32}]}, "structure": {"cell": {"a": 7.529, "b": 3.992, "c": 7.664, "beta": 94.54}, "sites": [["Y", "2e", 0.0853, 0.25, 0.241], ["Sb", "2e", 0.4096, 0.25, 0.8234], ["S", "2e", 0.1298, 0.25, 0.6258], ["S", "2e", 0.462, 0.25, 0.3345], ["S", "2e", 0.8115, 0.25, 0.9727]], "relaxed_in": "r²SCAN+rVV10", "starting_structure": "a calculated one from the Alexandria database"}, "ground_state": {"method": "r²SCAN+rVV10", "program": "our DFT code", "energy_above_hull_meV_per_atom": 32, "magnetic_order": "none"}, "notes_on_the_results": {"notes": ["VASP then ran DD-RSH-CAM on two of the defect's structures and on the perfect cell, with the atoms held. Those are the states that were stable in r²SCAN or might become so, and the hybrid hasn't tested any other charge. The valence-band top is the perfect cell's highest level, moved by DD-RSH-CAM's own step from its k-point to the true top, and the gap of 1.5 eV is DD-RSH-CAM's by our DFT code. These values leave out spin–orbit coupling, which narrows the ground state's gap by 0.02 eV. The step from the perfect cell's highest filled level to the valence-band top is 0.38 eV, by two DD-RSH-CAM runs in our DFT code on r²SCAN+rVV10's structures: the perfect supercell at its one k-point, and the crystal's own cell on a k-mesh. Having only one k-point shifts that level, usually downwards through the exact exchange, and counting the step from it cancels that error. DD-RSH-CAM's share of exact exchange falls from 100% at short range to 11% at long range, which is the inverse of the crystal's electronic permittivity, and is half way between at 0.4 Å.", "As the Fermi level rises through the gap, the defect's charge goes from +1 to −1. (+1/−1) lies 1.15 eV above the valence-band top and 0.32 eV below the conduction-band bottom. It takes more than one electron at once (negative U), and there the charge 0 lies 0.30 eV higher by a hydrogen-like estimate.", "Counting from the valence-band top, the study from r²SCAN+rVV10's energies, in HSE06's gap of 1.4 eV, has (+1/−1) at 1.02 eV. That puts (+1/−1) 0.36 eV below HSE06's conduction-band bottom.", "At a charge of +1, it has 1 S at 1.35 Å. At a charge of −1, it has 2 Y at 2.11 Å.", "The remaining notes are on the crystal's structure and ground state.", "The crystal's relaxation moved far from the starting structure.", "The crystal's strongest bonds, judged by their lengths, formed layers before its relaxation, and now form a three-dimensional network."]}, "run_times": {"this_property": ["Our DFT code, r²SCAN DFPT permittivity and Born charges with their ground state (10 atoms, 90 k-points, further k-points of its own for the field's response): 24 s on 16 vCPUs (AMD EPYC).", "Our DFT code, RPA@r²SCAN dielectric matrix at one q-point with its ground state (10 atoms, 2 k-points, 958 empty bands, 150 eV screening cutoff): 14 s on 16 vCPUs (Intel Xeon).", "Our DFT code, DD-RSH-CAM single point (10 atoms, 72 k-points): 80 s on 16 vCPUs (Intel Xeon).", "Our DFT code, DD-RSH-CAM's screened stand-in single point with band energies (10 atoms, 72 k-points, bands at 1 k-point): 4.3 min on 16 vCPUs (Intel Xeon).", "Our DFT code, r²SCAN single point, 2 runs (10 atoms): 9 s (40 k-points) and 15 s (168 k-points) on 4 vCPUs (AMD EPYC).", "Our DFT code, r²SCAN single point with band energies (10 atoms, 40 k-points, bands at 93 k-points): 6 s on 16 vCPUs (AMD EPYC).", "Our DFT code, r²SCAN single point with band energies (10 atoms, 40 k-points, bands at 11 k-points): 7 s on 4 vCPUs (AMD EPYC).", "Our DFT code, HSE06 single point with band energies (10 atoms, 72 k-points, bands at 1 k-point): 77 s on 16 vCPUs (Intel Xeon).", "Our DFT code, r²SCAN single point with band energies (10 atoms, 96 k-points, bands at 4 k-points): 10 s on 4 vCPUs (Intel Xeon).", "Our DFT code, r²SCAN DFPT Γ-point phonons, permittivity and Born charges with their ground state (10 atoms, 90 k-points, further k-points of its own for the field's response): 66 s on 16 vCPUs (Intel Xeon).", "pydefect, finite-size charge corrections, 13 runs: 2 to 3 s each on 4 vCPUs, summing to 27 s.", "Our DFT code, DD-RSH-CAM single point of the perfect supercell for the step to the valence-band top (50 atoms, 1 k-point): 10 s on 16 vCPUs (Intel Xeon).", "Our DFT code, DD-RSH-CAM single point with band edges for the step to the valence-band top (10 atoms, 112 k-points): 12 s on 16 vCPUs (Intel Xeon).", "Its runs, timed or not, include those on the perfect crystal, and the semilocal search for the defect's structures."]}}